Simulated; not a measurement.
{"reaction": "[MoO₂(C₃H₃O₄)(OH)(H₂O)] + C₃H₄O₄ ⇌ [MoO₂(C₃H₃O₄)₂(H₂O)] + H₂O", "what": "Exchange of hydroxide, oxide or water for C₃H₄O₄, to give Mo(VI) with 2 × malonate, at a net charge of 0", "ligand": {"name": "malonate", "as_a_neutral_molecule": "C₃H₄O₄", "SMILES_without_its_movable_protons,_and_with_its_donors_numbered": "[O-:1]C(=[O:2])CC([O-:3])=[O:4]"}, "about": "An equilibrium in water at 25 °C and infinite dilution, of the sort that decides what wet etches, cleans and polishes dissolve and keep in solution. A complex here has one central atom, and is given in its lowest form found, with whatever number of bound waters that has. Ions and ligands are crossed to fill series, so many of these species would really precipitate, polymerise or react further, or form too slowly to be seen, and none of that is considered.", "series": ["Exchange of hydroxide, oxide or water for C₃H₄O₄, to give M(VI) with 2 × malonate, at a net charge of 0", "Exchange of hydroxide, oxide or water for L, with a charge of 0, to give Mo(VI) with 2 × L, at a net charge of 0", "Exchange of hydroxide, oxide or water for C₃H₄O₄, to give Mo(VI) with n × malonate, at a net charge of 0", "Exchange of hydroxide, oxide or water for C₃H₄O₄, to give Mo(VI) with 2 × malonate, at a net charge of q"], "method": {"solvent": "There are two models of the water, both inside a continuum. The fuller one gives each solute 12 explicit outer waters, beyond any that are bound to its centre. The other has no outer waters. The continuum has no hydrogen bonds, and hydrates small or highly charged ions too weakly, so without outer waters a reaction that neutralises charge is often too favourable by many powers of ten.", "structures": "The learned potential OrbMol-v2, with a cheap continuum and corrections from DFT, searched the number of bound waters, the donors, the protons' places, the shape and the conformation. The lowest forms were then relaxed in B3LYP-D4 by PySCF, in C-PCM water with SMD's radii, with def2-SVP on H to F, def2-TZVP on heavier atoms (less the main groups' f functions), and diffuse functions on N, chalcogens and halogens. They were ranked by their free energy in ωB97M-V, the main method, less 8 kJ/mol for each bound water, which is our estimate of its gain from outer waters. The lowest was given outer waters, as were any close second and any likely form with one or two more bound waters, which may last only among outer ones. The lowest of those was then taken, by that method and the potential's vibrations, or by DFT's own where those were in doubt. It's used in every method. The model with no outer waters uses the form from which that cluster was begun, which needn't be its own lowest. Except under its clusters, a species is described below as it is with no outer waters.", "outer_waters": "The learned potential searched about 250 arrangements of the outer waters on that form, and B3LYP-D4 relaxed the whole of the likeliest cluster in which the solute keeps its protons and ligands. Its vibrations are from one-sided differences of DFT's forces, less the potential's estimate of their anharmonic error. A solute X has the chemical potential of X(H₂O)₁₂, less that of (H₂O)₁₂ at a twelfth of the liquid's concentration. One minimum so stands for the liquid's many arrangements. Bound waters may come off as it relaxes, which leaves more than 12 outer ones, and those further ones are subtracted at water's own chemical potential. The solute's conformation isn't searched again among the waters, so it may keep an inner hydrogen bond that they would really open. A free ligand, or an ion with only water's ligands, usually has the mean of two or three independent searches. Any CCSD(T) value with outer waters is ωB97M-V's, plus what CCSD(T) changes in the reaction without them, in which each proton is for this counted as H₃O⁺ less H₂O. There is none if a species has another form among the waters.", "free_energies": "All methods share the terms for nuclear motion: a rigid rotor with B3LYP-D4's unscaled harmonic vibrations, from differences of its forces, with Grimme's free-rotor entropy for modes under about 100 cm⁻¹. Small imaginary wavenumbers, which waters' nearly free turns often give, count as real. The terms include the spin's multiplicity and the symmetry number, which for a complex and its clusters is that of its donors on the nearest ideal polyhedron, halved if it's chiral and its ligand isn't. A linear complex has the whole molecule's, if that is larger. Other forms, conformers and orbital degeneracy aren't counted. Solutes are at 1 mol/L, and water is the pure liquid.", "stand_ins": "So it searched again, with a closed-shell element standing in for the centre, for the outer waters of [MoO₂(C₃H₃O₄)(OH)(H₂O)], and for the outer waters of [MoO₂(C₃H₃O₄)₂(H₂O)]. DFT relaxed both results with the real element, and the second was taken if it was clearly lower or a new form.", "open_forms": "Where one of the free ligand's lowest forms was closed by a hydrogen bond from an acidic OH, its open conformers were searched too, and the lowest was also given outer waters, unless it lay far higher.", "energies": "Final energies are single points by PySCF, in the def2-TZVPD basis with density fitting, in SMD's continuum of water at 25 °C, with SMD18's radii for Br and I and at least 2 Å for each metal. Elements past Kr have def2's scalar-relativistic core potentials, and there is no other relativity, no spin–orbit coupling and no counterpoise correction. The second continuum is C-PCM, with 1.2 times the van der Waals radii (1.32 Å for H, and at least 2.4 Å for metals) and no surface tensions. The values in a vacuum are on the same structures. There most ions with two or more negative charges don't bind their last electrons, which only the basis holds in.", "water": "With outer waters, a water molecule's chemical potential is the step from (H₂O)₁₂ to (H₂O)₁₃, by the means of about 16 searches of each. Without them, it's that of one molecule in the continuum, at 55.34 mol/L.", "properties": "Charges, spins and Wiberg's bond orders are of ωB97M-V's orbitals in SMD, in intrinsic atomic orbitals that are built on the free atoms' Hartree–Fock orbitals. The frontier levels are that calculation's too, where the lowest empty one is often a diffuse state, and the dipole is about the centre of mass.", "tests": "Of 464 species that were searched again with twice the starts, 13 came out over 14 kJ/mol lower with outer waters, which is 2.5 powers of ten in a constant, and 13 as much higher. The largest fall was 25 kJ/mol. Of 925 searches of outer waters on ions that had several, 1 ended over 25 kJ/mol above their middle one, or the lower of two. Such a stray is left out, but wouldn't be noticed in a complex with a ligand, which nearly always has only one. In 189 reactions with no outer waters, ωB97M-V/def2-QZVPPD was 2.9 kJ/mol from the main method on average (4.2% of their free energies' mean size). In 189 reactions with no outer waters, ωB97M-V by Psi4 was 0.9 kJ/mol from the main method on average (1.3% of their free energies' mean size).", "runs": "The runs below include those on rival forms, whose warnings needn't apply to the forms that are used."}, "doubts": ["Some of these results are doubtful; see the notes after them."], "results": [{"model": "with 12 outer waters", "equation": "[MoO₂(C₃H₃O₄)(OH)(H₂O)] + C₃H₄O₄ ⇌ [MoO₂(C₃H₃O₄)₂(H₂O)] + H₂O", "known_error": "We found too few measured constants of this sort to check it. As a rough guide, this is the check of our binding constants. Against 553 binding constants that were measured, or follow from measured constants, ωB97M-V's values with 12 outer waters were 2.5 powers of ten off on average (50% of their mean size), with a mean error of +1.8.", "scatter": "Independent searches of one solute's outer waters scatter by about 6 kJ/mol, which here is a standard deviation of about 1.5 in the value.", "log₁₀ K of exchange": {"ωB97M-V": 1.0, "PBE0-D3(BJ)": -1.1, "r²SCAN-D4": -1.3}, "agreement": "The 3 methods differ in sign, and span 2.3, or 230% of ωB97M-V's value. They share the structures and the model of the water, whose errors aren't in that spread."}, {"model": "with no outer waters", "equation": "[MoO₂(C₃H₃O₄)(OH)(H₂O)] + C₃H₄O₄ ⇌ [MoO₂(C₃H₃O₄)₂(H₂O)] + H₂O", "known_error": "We found too few measured constants of this sort to check it. As a rough guide, this is the check of our binding constants. Against 553 binding constants that were measured, or follow from measured constants, ωB97M-V's values with no outer waters were 9.3 powers of ten off on average (185% of their mean size), with a mean error of +9.3.", "log₁₀ K of exchange": {"ωB97M-V": -2.0, "PBE0-D3(BJ)": -1.4, "r²SCAN-D4": -1.7, "LC-ωPBE-D3(BJ)": -1.3}, "agreement": "The 4 methods agree in sign, and span 0.7, or 35% of ωB97M-V's value. They share the structures and the model of the water, whose errors aren't in that spread.", "in_another_continuum": {"ωB97M-V in C-PCM": -2.8}}], "species": [{"species": "[MoO₂(C₃H₃O₄)(OH)(H₂O)]", "spin": "singlet", "coordination_number": 6, "shape": "distorted octahedral", "opposite_each_other": ["H₂O and O"], "bonds_to_the_centre": [{"donor": "carboxyl O of C₃H₃O₄", "B3LYP-D4_lengths_Å": [2.141, 2.314], "ωB97M-V_bond_orders": [0.38, 0.22]}, {"donor": "O", "B3LYP-D4_lengths_Å": [1.694, 1.697], "ωB97M-V_bond_orders": [1.8, 1.75]}, {"donor": "OH", "B3LYP-D4_lengths_Å": [1.885], "ωB97M-V_bond_orders": [0.84]}, {"donor": "H₂O", "B3LYP-D4_lengths_Å": [2.371], "ωB97M-V_bond_orders": [0.18]}], "ωB97M-V_charges_e": {"Mo": 1.88, "C₃H₃O₄": -0.47, "OH": -0.35, "O, on average": -0.57, "H₂O": 0.08}, "the_ligands'_movable_protons_are_on": {"carboxyl O": 1}, "most_positive_proton": {"on": "O", "ωB97M-V_charge_e": 0.439, "B3LYP-D4_bond_length_Å": 0.978}, "ωB97M-V_levels_eV": {"highest filled": -11.288, "lowest empty": -0.29}, "ωB97M-V_dipole_D": 10.84, "symmetry_number": 0.5, "searched": {"relaxations by the learned potential": 660, "constitutions ranked by DFT": 78}, "its_clusters_with_outer_waters": [{"hydrogen_bonds_given_to_the_outer_waters": 4, "hydrogen_bonds_taken_from_them": 6, "ωB97M-V_charge_on_them_e": 0.2, "B3LYP-D4_bonds_to_the_centre_Å": {"carboxyl O of C₃H₃O₄": [2.175, 2.381], "O": [1.698, 1.706], "OH": [1.85], "H₂O": [2.273]}}]}, {"species": "C₃H₄O₄", "spin": "singlet", "the_ligands'_movable_protons_are_on": {"carboxyl O": 2}, "most_positive_proton": {"on": "O", "ωB97M-V_charge_e": 0.434, "B3LYP-D4_bond_length_Å": 0.977}, "ωB97M-V_most_negative_donor's_charge_e": -0.59, "ωB97M-V_levels_eV": {"highest filled": -10.992, "lowest empty": 0.852}, "ωB97M-V_dipole_D": 4.01, "symmetry_number": 1, "searched": {"relaxations by the learned potential": 352, "constitutions ranked by DFT": 2}, "its_clusters_with_outer_waters": [{"hydrogen_bonds_given_to_the_outer_waters": 2, "hydrogen_bonds_taken_from_them": 4, "ωB97M-V_charge_on_them_e": 0.11}, {"hydrogen_bonds_given_to_the_outer_waters": 2, "hydrogen_bonds_taken_from_them": 5, "ωB97M-V_charge_on_them_e": 0.05}, {"hydrogen_bonds_given_to_the_outer_waters": 2, "hydrogen_bonds_taken_from_them": 3, "ωB97M-V_charge_on_them_e": 0.13}]}, {"species": "[MoO₂(C₃H₃O₄)₂(H₂O)]", "spin": "singlet", "coordination_number": 6, "shape": "distorted octahedral", "opposite_each_other": ["H₂O and O", "O and carboxyl O of C₃H₃O₄", "carboxyl O of C₃H₃O₄ and carboxyl O of C₃H₃O₄"], "bonds_to_the_centre": [{"donor": "carboxyl O of C₃H₃O₄", "B3LYP-D4_lengths_Å": [1.968, 1.988, 2.323], "ωB97M-V_bond_orders": [0.57, 0.55, 0.19]}, {"donor": "O", "B3LYP-D4_lengths_Å": [1.693, 1.693], "ωB97M-V_bond_orders": [1.81, 1.82]}, {"donor": "H₂O", "B3LYP-D4_lengths_Å": [2.291], "ωB97M-V_bond_orders": [0.22]}], "ωB97M-V_charges_e": {"Mo": 1.87, "C₃H₃O₄, on average": -0.44, "H₂O": 0.09, "O, on average": -0.54}, "the_ligands'_movable_protons_are_on": {"carboxyl O": 2}, "most_positive_proton": {"on": "O", "ωB97M-V_charge_e": 0.444, "B3LYP-D4_bond_length_Å": 0.979}, "ωB97M-V_levels_eV": {"highest filled": -10.858, "lowest empty": -0.598}, "ωB97M-V_dipole_D": 13.62, "symmetry_number": 0.5, "searched": {"relaxations by the learned potential": 924, "constitutions ranked by DFT": 88}, "B3LYP-D4_harmonic_wavenumbers_cm⁻¹": "21 38 48 55 64 71 85 104 136 149 162 178 197 215 227 242 259 279 298 311 332 370 395 405 411 441 513 522 526 590 592 623 651 664 671 680 766 777 842 918 936 944 963 964 976 980 1003 1164 1172 1179 1213 1269 1286 1300 1312 1369 1382 1402 1458 1595 1700 1712 1716 1735 3040 3059 3160 3174 3366 3666 3683 3790", "B3LYP-D4_atoms_Å": "Mo 0.000 0.000 0.000; O -3.735 0.069 4.614; C -2.934 0.038 3.555; O -2.479 -1.006 3.116; C -2.705 1.423 2.992; C -1.418 1.571 2.206; O -1.393 0.836 1.110; O -0.518 2.316 2.548; H -2.739 2.158 3.805; H -3.553 1.624 2.315; O 1.252 -1.501 -0.362; C 2.375 -1.986 0.118; O 2.944 -2.920 -0.421; C 2.973 -1.314 1.346; C 1.978 -0.880 2.380; O 0.879 -0.394 2.114; O 2.380 -1.035 3.618; H 3.465 -0.389 0.989; H 3.742 -1.956 1.787; O -1.193 -1.766 0.840; O 1.092 1.287 -0.128; O -0.822 -0.023 -1.480; H -3.903 -0.839 4.933; H -0.692 -2.575 1.031; H -1.659 -1.512 1.676; H 1.707 -0.698 4.243", "its_clusters_with_outer_waters": [{"hydrogen_bonds_given_to_the_outer_waters": 3, "hydrogen_bonds_taken_from_them": 5, "ωB97M-V_charge_on_them_e": 0.2, "B3LYP-D4_bonds_to_the_centre_Å": {"carboxyl O of C₃H₃O₄": [1.988, 1.99, 2.239], "O": [1.695, 1.697], "H₂O": [2.257]}}], "the_first_cluster's_B3LYP-D4_atoms_Å": "Mo 0.000 0.000 0.000; O -1.586 -0.350 5.631; C -1.449 -0.416 4.332; O -0.858 -1.323 3.749; C -2.131 0.738 3.615; C -1.330 1.243 2.434; O -1.343 0.444 1.399; O -0.729 2.313 2.466; H -2.319 1.553 4.322; H -3.096 0.350 3.250; O 1.627 -0.930 -0.661; C 2.742 -1.447 -0.218; O 3.556 -1.939 -0.993; C 2.992 -1.499 1.274; C 2.349 -0.452 2.132; O 1.314 0.150 1.807; O 2.916 -0.252 3.275; H 4.071 -1.535 1.464; H 2.578 -2.465 1.620; O -0.340 -1.954 1.077; O 0.440 1.582 -0.422; O -1.054 -0.493 -1.235; H -1.140 -1.119 6.131; H 0.203 -2.788 0.939; H -0.493 -1.826 2.039; H 2.301 0.312 3.960; O 0.871 -4.265 0.711; H 1.801 -4.385 0.414; H 0.804 -4.747 1.571; O 1.483 0.807 4.955; H 1.132 1.729 5.030; H 1.646 0.412 5.847; O 0.331 3.257 4.870; H -0.182 3.030 4.064; H -0.332 3.396 5.563; O 0.564 -5.500 3.149; H 1.279 -6.113 3.377; H 0.642 -4.758 3.800; O 3.242 -2.330 5.187; H 3.378 -1.715 4.441; H 4.026 -2.899 5.212; O 2.041 -0.693 7.156; H 1.203 -1.179 7.297; H 2.570 -1.300 6.594; O 0.698 -3.358 4.845; H 1.628 -3.038 4.920; H 0.209 -2.638 4.387; O -0.373 -2.182 7.023; H 0.001 -2.814 6.356; H -0.898 -2.705 7.648; O 1.914 3.276 1.873; H 2.143 3.473 2.794; H 1.035 2.853 1.928; O 3.493 -4.695 -0.213; H 3.749 -3.803 -0.518; H 4.108 -4.893 0.509; O 3.255 1.426 -2.082; H 2.562 0.750 -2.106; H 3.442 1.536 -1.119; O 3.802 1.698 0.619; H 3.133 2.258 1.083; H 4.648 2.145 0.767"}], "notes_on_the_results": {"doubts": ["[MoO₂(C₃H₃O₄)₂(H₂O)]: Other clusters with outer waters were dropped as DFT relaxed them (in 2 attempts, a hydroxide or hydronium ion split off), so any that lasted may be untypical."]}, "run_times": ["a search by a learned potential (OrbMol-v2, with a cheap continuum), with single points by B3LYP-D4 in C-PCM water in PySCF, 2 runs (24 to 32 atoms): 462 to 943 s each on 16 vCPUs (AMD EPYC).", "relaxation of the likeliest forms by B3LYP-D4 in C-PCM water, in PySCF, 3 runs (18 to 21 atoms): 303 to 1,339 s each on 8 vCPUs (AMD EPYC, Intel Xeon).", "a search by a learned potential (OrbMol-v2, with a cheap continuum), with single points and forces by B3LYP-D4 in C-PCM water in PySCF, 4 runs (24 to 32 atoms): 469 to 1,312 s each on 16 vCPUs (AMD EPYC).", "a search by a learned potential (OrbMol-v2, with a cheap continuum), with single points by B3LYP-D4 in C-PCM water in PySCF, 2 runs (3 to 11 atoms): 18 to 197 s each on 8 vCPUs (AMD EPYC).", "relaxation of the likeliest forms by B3LYP-D4 in C-PCM water, in PySCF, 3 runs (3 to 11 atoms): 17 to 144 s each on 4 vCPUs (AMD EPYC).", "vibrations by B3LYP-D4 in C-PCM water, in PySCF, 3 runs (3 to 11 atoms): 5 to 209 s each on 4 vCPUs (AMD EPYC).", "def2-TZVPD single points in PySCF, in four functionals in SMD water, and in ωB97M-V also in C-PCM and a vacuum, 14 runs (3 to 21 atoms): 11 to 845 s each on 4 vCPUs (AMD EPYC, Intel Xeon).", "vibrations by B3LYP-D4 in C-PCM water, in PySCF, 6 runs (18 to 26 atoms): 410 to 1,811 s each on 16 vCPUs (AMD EPYC, Intel Xeon).", "a search for forms with more bound waters by a learned potential (OrbMol-v2, with a cheap continuum), with single points by B3LYP-D4 in C-PCM water in PySCF, 2 runs (24 to 29 atoms): 104 s each on 8 vCPUs (AMD EPYC, Intel Xeon).", "a search of outer waters by a learned potential (OrbMol-v2, with a cheap continuum), 10 runs (47 to 62 atoms): 668 to 1,601 s each on 32 vCPUs (AMD EPYC, Intel Xeon).", "relaxation with outer waters by B3LYP-D4 in C-PCM water, in PySCF, 10 runs (47 to 57 atoms): 398 to 2,149 s each on 16 vCPUs (AMD EPYC, Intel Xeon).", "a search of outer waters by a learned potential (OrbMol-v2, with a cheap continuum), with a closed-shell stand-in for the centre, 4 runs (54 to 62 atoms): 1,229 to 2,136 s each on 32 vCPUs (AMD EPYC, Intel Xeon).", "def2-TZVPD single points in PySCF, in three functionals in SMD water, 2 runs (54 to 57 atoms): 855 to 1,035 s each on 32 vCPUs (AMD EPYC).", "vibrations with outer waters by B3LYP-D4 in C-PCM water, in PySCF, 10 runs (47 to 62 atoms): 1,729 to 4,122 s each on 32 vCPUs (AMD EPYC, Intel Xeon).", "a search by a learned potential (OrbMol-v2, with a cheap continuum), with single points and forces by B3LYP-D4 in C-PCM water in PySCF (11 atoms): 156 s on 8 vCPUs (AMD EPYC).", "def2-TZVPD single points in PySCF, in three functionals in SMD water, 6 runs (47 atoms): 655 to 1,094 s each on 16 vCPUs (AMD EPYC, Intel Xeon).", "relaxation of the likeliest forms by B3LYP-D4 in C-PCM water, in PySCF, 3 runs (29 atoms): 927 to 1,606 s each on 16 vCPUs (AMD EPYC, Intel Xeon).", "def2-TZVPD single points in PySCF, in four functionals in SMD water, and in ωB97M-V also in C-PCM and a vacuum, 12 runs (23 to 29 atoms): 940 to 1,908 s each on 8 vCPUs (AMD EPYC, Intel Xeon).", "relaxation with outer waters by B3LYP-D4 in C-PCM water, in PySCF, 4 runs (62 atoms): 1,367 to 3,364 s each on 32 vCPUs (AMD EPYC, Intel Xeon).", "def2-TZVPD single points in PySCF, in three functionals in SMD water, 2 runs (62 atoms): 1,403 to 1,451 s each on 60 vCPUs (AMD EPYC, Intel Xeon)."]}